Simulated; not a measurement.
{"title": "P in place of As, by its depth in GaAs(110), strained by −3.0% in its plane", "sort": "surface segregation", "process": "epitaxy on GaAs from the vapour, or its doping, pretreatment or contamination", "equation": "P (deep) + As (shallow) → P (shallow) + As (deep)", "surface": "GaAs(110), strained by −3.0% in its plane: unreconstructed, and the face of cleavage rather than the usual one of growth. It is clean.", "series": [{"series": "surface segregation, as the strain changes (dopant: P; its sublattice: anion sites; crystal: GaAs; face: (110); cover: none)", "what_changes": "the strain", "here": "strained by −3.0% in its plane"}, {"series": "surface segregation, as the face changes (dopant: P; its sublattice: anion sites; crystal: GaAs; cover: none; strain: strained by −3.0% in its plane)", "what_changes": "the face", "here": "(110)"}, {"series": "surface segregation, as the dopant changes (its sublattice: anion sites; crystal: GaAs; face: (110); cover: none; strain: strained by −3.0% in its plane)", "what_changes": "the dopant", "here": "P"}], "method": {"slab": "The slab has 9 atomic layers, and was built, before its strain, at the bulk's r²SCAN+rVV10 lattice constants. Its lowest layer is held, as is the underside's ending of H. The top's reconstruction and cover were chosen, and weren't tested against others. The dopant was relaxed from the lattice's sites. No other form, such as an interstitial, was searched for. For this record DFT relaxed all but the 24 held atoms of the slab's 120 (Ga₅₄As₅₃PH₁₂), in a periodic cell of 11.62 by 10.96 Å at 90° (1.27 nm²) that is 30 Å high.", "dft": "Plane-wave PAW DFT in our DFT code, with a cutoff of 510 eV (around which the plane waves fade out), a 2×2 mesh of k-points shifted from Γ by 0.5 and 0.5 of a step, Gaussian smearing of 0.02 eV and a dipole correction. Structures were converged on r²SCAN+rVV10's own forces, to 0.03 eV/Å unless a doubt says otherwise, by our optimiser, in which a learned potential only chooses the next point. Each energy is then a single point with a search for lower electronic states, magnetic ones included. The values in HSE06-D3(BJ), rev-vdW-DF2, RPBE and ωB97M-V are such single points on r²SCAN+rVV10's structures, and not those methods' own minima or saddles. RPBE has no dispersion term, so can put a state that dispersion binds, as it does a large adsorbed molecule, far too high.", "search": "Each slab was relaxed by DFT from the built lattice, with no search for rebuilt forms, so a lower form may exist."}, "known_errors": ["This sort of step missed our check against measurements. Against 6 measured segregation enthalpies on Si(001) and Ge(001), r²SCAN+rVV10 was off by 0.29 eV on average (53% of their mean size), and too low in 4. On the same structures the error was 0.30 eV (53%) in HSE06-D3(BJ), 0.26 eV (47%) in rev-vdW-DF2, 0.28 eV (51%) in RPBE. Of 9 differences over 0.3 eV between those cases, r²SCAN+rVV10 had the right sign in 8, and was off by 0.39 eV (72%) on average. The references are all one laboratory's, from growth that may not have reached equilibrium, and no compound was checked.", "On our structures, mostly of non-metals, VASP's single points repeated 133 of r²SCAN+rVV10's barriers to 0.008 eV on average (1% of their mean size), and 159 reaction energies to 0.012 eV (1%). A finer k-mesh moved such values by under 0.01 eV on average (under 1%), and by 0.17 eV at most.", "Segregation energies can depend more on the k-mesh than that average, where the dopant gives a carrier. A dopant can also give its carrier to the surface's own states, and its energy then needn't have levelled off by the deep reference's layer.", "Energies are electronic ones, extrapolated to no smearing, with no zero-point, thermal or entropy terms and no spin–orbit coupling. They hold for this slab and coverage, and the slab's size wasn't varied for this case."], "values": [{"quantity": "segregation energy to the top atomic layer", "definition": "The neutral slab's energy with the P atom there, less that with it in the sixth atomic layer, so it's negative where the shallower site is favoured. There is one P atom to 127 Å² of the face, so neither state is the dilute bulk's.", "eV": {"r²SCAN+rVV10": 0.25, "HSE06-D3(BJ)": 0.23, "rev-vdW-DF2": 0.29, "RPBE": 0.28, "ωB97M-V": 0.23}, "agreement": "The slab's 4 methods with dispersion agree on the sign, and span 0.06 eV, or 24% of r²SCAN+rVV10's value. RPBE, without dispersion, has the same sign as r²SCAN+rVV10."}, {"quantity": "segregation energy to the second atomic layer", "definition": "As for the value before, at this site.", "eV": {"r²SCAN+rVV10": 0.01, "HSE06-D3(BJ)": 0.0, "rev-vdW-DF2": 0.02, "RPBE": 0.01, "ωB97M-V": 0.01}, "agreement": "The slab's 4 methods with dispersion span 0.02 eV."}, {"quantity": "segregation energy to the third atomic layer", "definition": "As for the value before, at this site.", "eV": {"r²SCAN+rVV10": 0.04, "HSE06-D3(BJ)": 0.04, "rev-vdW-DF2": 0.05, "RPBE": 0.05, "ωB97M-V": 0.04}, "agreement": "The slab's 4 methods with dispersion agree on the sign, and span 0.01 eV. RPBE, without dispersion, has the same sign as r²SCAN+rVV10."}, {"quantity": "segregation energy to the fourth atomic layer", "definition": "As for the value before, at this site.", "eV": {"r²SCAN+rVV10": 0.0, "HSE06-D3(BJ)": 0.0, "rev-vdW-DF2": 0.0, "RPBE": 0.0, "ωB97M-V": 0.0}, "agreement": "The slab's 4 methods with dispersion span 0.00 eV."}], "states": {"about": "All of these are r²SCAN+rVV10's, unless a key names another method. An atom's number is its place in the cell, and a bonded neighbour is any atom within about 1.3 times the sum of the covalent radii, which at a saddle can be a mere contact. A slab's gap and edges are those of the whole thin slab at its k-points, surface states and underside included, so they aren't the material's own. Those points omit Γ, so they can overstate even the slab's gap, and serve only to compare states. The dipole is the whole cell's, and is positive where its positive end is on top.", "each": [{"state": "P in the top atomic layer", "formula": "Ga₅₄As₅₃PH₁₂", "forms_relaxed_by_dft": 1, "bonded_neighbours_Å": {"P4": "Ga7 2.30, Ga8 2.30, Ga16 2.36"}, "bader_charges_e": {"P4": -0.8}, "gap_eV": {"r²SCAN+rVV10": 1.42, "HSE06-D3(BJ)": 1.8}, "band_edges_from_the_vacuum_eV": {"r²SCAN+rVV10": {"highest_filled": -5.19, "lowest_empty": -3.77}, "HSE06-D3(BJ)": {"highest_filled": -5.35, "lowest_empty": -3.55}}, "dipole_e_Å": -0.11, "positions_Å": "P4 1.94 3.82 23.71; Ga7 0.03 4.97 23.11; Ga8 3.84 4.97 23.11; Ga16 1.94 2.70 21.63"}, {"state": "P in the second atomic layer", "formula": "Ga₅₄As₅₃PH₁₂", "forms_relaxed_by_dft": 1, "bonded_neighbours_Å": {"P20": "Ga8 2.32, Ga23 2.34, Ga22 2.34, Ga32 2.36"}, "bader_charges_e": {"P20": -0.9}, "gap_eV": {"r²SCAN+rVV10": 1.44, "HSE06-D3(BJ)": 1.81}, "band_edges_from_the_vacuum_eV": {"r²SCAN+rVV10": {"highest_filled": -5.19, "lowest_empty": -3.75}, "HSE06-D3(BJ)": {"highest_filled": -5.35, "lowest_empty": -3.54}}, "dipole_e_Å": -0.11, "positions_Å": "Ga8 3.87 5.07 23.05; P20 3.87 6.75 21.45; Ga22 1.98 8.13 21.60; Ga23 5.76 8.13 21.60; Ga32 3.87 5.43 19.48"}, {"state": "P in the third atomic layer", "formula": "Ga₅₄As₅₃PH₁₂", "forms_relaxed_by_dft": 1, "bonded_neighbours_Å": {"P28": "Ga31 2.34, Ga32 2.34, Ga40 2.36, Ga16 2.39"}, "bader_charges_e": {"P28": -0.91}, "gap_eV": {"r²SCAN+rVV10": 1.44, "HSE06-D3(BJ)": 1.82}, "band_edges_from_the_vacuum_eV": {"r²SCAN+rVV10": {"highest_filled": -5.19, "lowest_empty": -3.74}, "HSE06-D3(BJ)": {"highest_filled": -5.35, "lowest_empty": -3.53}}, "dipole_e_Å": -0.11, "positions_Å": "Ga16 1.94 2.73 21.53; P28 1.94 3.99 19.50; Ga31 0.05 5.36 19.44; Ga32 3.83 5.36 19.44; Ga40 1.94 2.70 17.52"}, {"state": "P in the fourth atomic layer", "formula": "Ga₅₄As₅₃PH₁₂", "forms_relaxed_by_dft": 1, "bonded_neighbours_Å": {"P44": "Ga47 2.33, Ga46 2.33, Ga32 2.35, Ga56 2.35"}, "bader_charges_e": {"P44": -0.91}, "gap_eV": {"r²SCAN+rVV10": 1.45, "HSE06-D3(BJ)": 1.82}, "band_edges_from_the_vacuum_eV": {"r²SCAN+rVV10": {"highest_filled": -5.19, "lowest_empty": -3.74}, "HSE06-D3(BJ)": {"highest_filled": -5.35, "lowest_empty": -3.53}}, "dipole_e_Å": -0.11, "positions_Å": "Ga32 3.87 5.44 19.38; P44 3.87 6.74 17.42; Ga46 1.98 8.11 17.46; Ga47 5.76 8.11 17.46; Ga56 3.87 5.44 15.46"}, {"state": "P in the sixth atomic layer", "formula": "Ga₅₄As₅₃PH₁₂", "forms_relaxed_by_dft": 1, "bonded_neighbours_Å": {"P68": "Ga71 2.33, Ga70 2.33, Ga80 2.35, Ga56 2.36"}, "bader_charges_e": {"P68": -0.91}, "gap_eV": {"r²SCAN+rVV10": 1.45, "HSE06-D3(BJ)": 1.82}, "band_edges_from_the_vacuum_eV": {"r²SCAN+rVV10": {"highest_filled": -5.19, "lowest_empty": -3.74}, "HSE06-D3(BJ)": {"highest_filled": -5.35, "lowest_empty": -3.53}}, "dipole_e_Å": -0.11, "positions_Å": "Ga56 3.87 5.44 15.34; P68 3.87 6.74 13.37; Ga70 1.98 8.11 13.37; Ga71 5.76 8.11 13.37; Ga80 3.87 5.44 11.41"}]}, "run_times": ["r²SCAN+rVV10 relaxation in our DFT code, with the learned potential PET-MAD choosing the steps, 5 runs (120 atoms): 195 to 594 s each on 16 vCPUs (Intel Xeon).", "r²SCAN+rVV10 single point in our DFT code, with a search for lower electronic states, 5 runs (120 atoms): 235 to 703 s each on 16 vCPUs (AMD EPYC, Intel Xeon).", "rev-vdW-DF2 single point in our DFT code, with a search for lower electronic states, 5 runs (120 atoms): 172 to 432 s each on 16 vCPUs (AMD EPYC, Intel Xeon).", "RPBE single point in our DFT code, with a search for lower electronic states, 5 runs (120 atoms): 125 to 546 s each on 16 vCPUs (AMD EPYC, Intel Xeon).", "HSE06-D3(BJ) single point in our DFT code, with a search for lower electronic states, 5 runs (120 atoms): 34 to 36 s each on one H100.", "ωB97M-V single point in our DFT code, with a search for lower electronic states, 5 runs (120 atoms): 87 to 89 s each on one H100."]}